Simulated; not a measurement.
{"formula": "Sr2TaWO6", "space_group": "Fm-3m", "property": "band gap", "method": {"name": "HSE06, without phonons or spin–orbit coupling", "program": "dft", "known_error": "In our one test on a magnet of a 4d or 5d metal HSE06's gap was about 2 eV wider than the measured one, and in 44 magnetic insulators of 3d metals it missed by 0.7 eV on average."}, "notes": ["Whether the gap is direct is judged in the zone of the magnetic cell, which is twice as large as the crystal's primitive cell and folds its bands.", "Spin–orbit coupling, which is left out, may change this gap.", "An atomic sphere holds only a third to three quarters of a 4d or 5d ion's spin.", "The remaining notes are on the crystal's structure and ground state.", "The gap in r²SCAN+U may be too narrow, but a U on Mo or W can also open a gap in a crystal that is really a metal.", "The magnetic orders were compared without spin–orbit coupling, which is strong on W, and can change which is lowest.", "r²SCAN+U can choose the wrong magnetic order, or give one to a crystal that really has none."], "caution": "Some of these results are doubtful; see the notes after them.", "values": {"band_gap_eV": 0.55, "gap_type": "indirect", "least_direct_gap_eV": 1.19, "band_gap_with_spin_orbit_eV": null, "sizes_of_the_largest_moments_within_atomic_spheres_μB": {"W": 1.23}}, "structure": {"cell": {"a": 8.1}, "sites": [["Sr", "8c", 0.25, 0.25, 0.25], ["W", "4a", 0, 0, 0], ["Ta", "4b", 0.5, 0.5, 0.5], ["O", "24e", 0.2564, 0, 0]], "relaxed_in": "r²SCAN+U (U = 3 eV on W)", "starting_structure": "a guess, made by putting other elements into a known structure and scaling its cell"}, "ground_state": {"method": "r²SCAN+U", "program": "dft", "energy_above_hull_meV_per_atom": 74, "band_gap_eV": 1.09, "band_gap_with_spin_orbit_eV": 1.1, "magnetic_order": "antiferromagnetic"}, "notes_on_the_results": {"notes": ["HSE06 can hold up moments and open a false gap in a compound of a 4d or 5d metal that is really a metal, as many ruthenates and molybdates are.", "HSE06 with spin–orbit coupling isn't set up here for magnets. The change that the coupling makes in r²SCAN+U would leave a gap of 0.57 eV, but what it does to this partly filled shell there needn't hold in HSE06.", "The remaining notes are on the crystal's structure and ground state.", "The lowest calculated mixture of competing phases rests on the fitted energy of W, with which that metal's compounds are usually off by 0.1 eV for each of its atoms, and seldom by over 0.3. Alloys and other metal-rich compounds of W are left out in r²SCAN+U, and one of them might lower the mixture."]}, "run_times": {"this_property": ["HSE06 single point with band energies (20 atoms, 32 k-points, bands at 1 k-point, spin-polarised): 24 s on 16 vCPUs (AMD EPYC).", "PBEsol+U single point (20 atoms, 8 k-points, spin-polarised): 7 s on 4 vCPUs (AMD EPYC).", "HSE06 single point (20 atoms, 32 k-points, spin-polarised): 27 s on 16 vCPUs (AMD EPYC).", "Together these used 14 vCPU-minutes."]}}